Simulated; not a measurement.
{"material": "amorphous Si₅₉Ta₃₆Sr₅ oxynitride with 22% N", "family": "silicate, aluminate and oxynitride glasses", "design": {"Al": 0, "Mg": 0, "Sr": 5, "La": 0, "Y": 0, "Sc": 0, "Ta": 36, "Ti": 0, "nitrogen": 22}, "nominal_atomic_percent": {"Si": 20.21, "Ta": 12.33, "Sr": 1.71, "O": 51.28, "N": 14.46}, "method": "A learned potential (a NEP fitted to r²SCAN) cooled 16 melts of about 399 atoms from 3820 K at 7 K/ps in LAMMPS. Anions were kept from pairing in the melts, and any percentage of N in the name is of the anions. The densities and neighbours are the potential's, at 300 K, over the 16 that stayed amorphous. The mean coordination counts the anions around a cation, which lie within 2.1 Å of Si, 3.3 Å of Sr and 2.6 Å of Ta, or 0.1 Å more for nitrogen. The neighbours are counted in the same way. The rest are means over small cells, which the potential quenched faster. r²SCAN in the DFT code relaxed the atoms without spin, in a cell whose volume the potential had set, and HSE06 was run on the result. A gap lies between a cell's highest filled and lowest empty levels at Γ, so tail and defect states count. The formation energy is from the elements' crystals and O₂ and N₂ molecules, with no correction. The quench is many orders of magnitude faster than any real melt's, and the glass has no hydrogen or pores, so a deposited film may be denser or lighter. This composition may crystallise, unmix or lose nitrogen when it is really melted.", "check_against_measurements": {"summary": "This method's density was compared with 56 measurements on bulk silicate, aluminate and oxynitride glasses, of which 23 were new after the potential's last refit. It was 4% low on average and 11% low at worst, in the only glass with Ta, and a change between two glasses was off by 3.7% (root mean square). Only one glass had Ti, and every one with nitrogen also had Mg, Sr, Sc, Y or La. The number density is the same quantity over the known mean mass, so it has the same errors. No deposited film was compared, and nor was any gap, formation energy or coordination number.", "properties": {"density": {"bar": "met", "least_change_taken_as_resolved": "8%"}, "number density": {"bar": "met", "least_change_taken_as_resolved": "8%"}}}, "density_g_per_cm3": {"mean": 4.489, "standard_error": 0.02}, "atoms_per_nm3": {"mean": 68.041, "standard_error": 0.299}, "mean_coordination": {"mean": 4.554, "standard_error": 0.012}, "formation_energy_ev_per_atom": {"mean": -2.446, "standard_error": 0.005}, "r2scan_gap_ev": {"mean": 2.639, "standard_error": 0.062}, "hse06_gap_ev": {"mean": 3.538, "standard_error": 0.072}, "each_glass_density_g_per_cm3": [4.483, 4.453, 4.376, 4.576, 4.527, 4.496, 4.58, 4.476, 4.502, 4.442, 4.33, 4.388, 4.629, 4.513, 4.56, 4.486], "neighbours": {"Si": {"O": {"number": 3.04, "distance_angstrom": 1.635}, "N": {"number": 0.965, "distance_angstrom": 1.719}}, "Sr": {"O": {"number": 5.587, "distance_angstrom": 2.726}, "N": {"number": 1.239, "distance_angstrom": 2.811}}, "Ta": {"O": {"number": 3.528, "distance_angstrom": 1.983}, "N": {"number": 1.613, "distance_angstrom": 2.013}}}, "small_cells": {"asked": 6, "relaxed": 6, "with_hse06": 6, "whose_relaxation_ended_early": 0, "with_crystalline_order": 0}, "run_times": ["a learned potential's quench at 7 K/ps in LAMMPS, 4 melts to a run, 4 runs (397 to 402 atoms): 2,907 to 3,449 s each on 4 vCPUs (AMD EPYC, Intel Xeon).", "a learned potential's quench of 6 small cells in LAMMPS (82 atoms): 190 s on 4 vCPUs (AMD EPYC).", "r²SCAN relaxation, 6 runs (81 to 82 atoms): 50 to 125 s each on 16 vCPUs (Intel Xeon).", "r²SCAN single point, 6 runs (81 to 82 atoms): 7 to 15 s each on 16 vCPUs (Intel Xeon).", "HSE06 single point, 6 runs (81 to 82 atoms): 20 to 38 s each on 16 vCPUs (Intel Xeon)."]}